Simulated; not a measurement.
{"formula": "RhPS4", "space_group": "P-1", "property": "large polarons", "method": {"name": "r²SCAN+rVV10, by Fröhlich's model and Feynman's solution of it, from the band masses, the Born charges and the vibrations at Γ, with the response to a field in r²SCAN", "program": "dft", "known_error": "In our tests on six simple semiconductors and halides, the electrons' coupling lay within 20% of the value that follows from measurements in five (listed by Devreese, arXiv:cond-mat/0004497) and was half of it in CuCl (whose measured phonon we took from memory), and holes, edges of d or f bands and compounds of Pb, Bi or Po weren't tested."}, "notes": ["Masses are in electron masses, at the polar phonons' energy from each band edge, and α is the Fröhlich coupling. The model leaves out short-range forces, which can trap a carrier whatever its α.", "Here k is in the reciprocal vectors of the cell that is given.", "The remaining notes are on the crystal's structure and ground state.", "The gap in r²SCAN+rVV10 is typically 20 to 30% too narrow, by our tests."], "caution": "Some of these results are doubtful; see the notes after them.", "values": {"electron_frohlich_coupling": null, "electron_polaron_binding_meV": null, "electron_polaron_mass_m_e": null, "hole_frohlich_coupling": 0.488, "hole_polaron_binding_meV": 19, "hole_polaron_mass_m_e": 1.6, "mean_longitudinal_polar_phonon_meV": 39}, "structure": {"cell": {"a": 5.853, "b": 6.547, "c": 6.853, "alpha": 94.74, "beta": 100.21, "gamma": 89.03}, "sites": [["Rh", "2i", 0.2281, 0.3879, 0.3859], ["P", "2i", 0.2944, 0.7308, 0.7339], ["S", "2i", 0.0581, 0.7283, 0.912], ["S", "2i", 0.0698, 0.7214, 0.457], ["S", "2i", 0.4329, 0.0853, 0.2534], ["S", "2i", 0.4613, 0.4455, 0.711]], "relaxed_in": "r²SCAN+rVV10", "starting_structure": "a calculated one from the Open Quantum Materials Database"}, "ground_state": {"method": "r²SCAN+rVV10", "program": "dft", "energy_above_hull_meV_per_atom": 81, "magnetic_order": "none"}, "notes_on_the_results": {"notes": ["ε∞ is 7.06 and ε₀ is 8.50, and 1/ε∞ − 1/ε₀, as a mean over directions, is 0.0212. The longitudinal polar modes that screen most lie between 26 and 80 meV. One mean stands for them only roughly.", "Electrons, at a point near k = (0.38, 0.39, −0.32): the conductivity mass is 0.95, and α uses ⟨√m⟩² = 1.0. Summed over the polar modes, α is 0.41, and with a mean phonon of 39 meV the length √(ħ/2mω) is 9.8 Å. The polaron is bound by 16.4 meV, and its mass is 1.0. With the band's anisotropy, the coupling adds to the polaron's mass, to first order, as α = 0.47 would in a round band. By direction and band, the masses run from about 0.56 to 3.4 or more, so one mass stands for them only roughly. None of these numbers for the electrons counts as a value, since in r²SCAN+rVV10 another valley at the zone-boundary point k = (0, 0, 0.5), or a flat stretch of the band, lies within 0.05 eV of their edge, and the model leaves that out.", "Holes, at a point near k = (0.44, 0.14, −0.35): the conductivity mass is 1.4, and α uses ⟨√m⟩² = 1.6. Summed over the polar modes, α is 0.49, and with a mean phonon of 38 meV the length √(ħ/2mω) is 7.9 Å. The polaron is bound by 18.8 meV, and its mass is 1.6. With the band's anisotropy, the coupling adds to the polaron's mass, to first order, as α = 0.76 would in a round band. By direction and band, the masses run from about 0.45 to 7.9 or more, so one mass stands for them only roughly.", "Each band within 0.12 eV of an edge is calculated out to 0.4 Å⁻¹ from it, and interpolated smoothly between the calculated directions. The conductivity mass is from the carriers' mean squared speed in those bands, by Boltzmann's weights. Their kT is set to two fifths of the phonons' energy, so that a parabolic band's current would be carried at that energy.", "For the coupling and the range of masses, a band is taken as a parabola in each direction, which understates α and the polaron's mass where it flattens further out. Where it doesn't reach the phonons' energy, the parabola is fitted where it comes nearest to that, and is rough. In the coupling, a split-off band counts by its Boltzmann factor at 300 K, or is left out if it's over 0.04 eV away and flat in some direction. A polaron's mass is the conductivity mass times the factor that Feynman's whole solution gives for the ellipsoid that best fits its band.", "With so narrow a calculated gap, ε∞ and a light band's mass can be far off, and the polarons' values with them.", "The remaining notes are on the crystal's structure and ground state.", "The crystal lies 81 meV per atom above another structure of this formula, one from our own calculations in space group C2/m."]}, "run_times": {"this_property": ["r²SCAN+rVV10 finite-difference Γ-point phonons with their ground state (12 atoms, 90 k-points): 81 s on 16 vCPUs (AMD EPYC).", "r²SCAN DFPT permittivity and Born charges with their ground state (12 atoms, 90 k-points, further k-points of its own for the field's response): 43 s on 16 vCPUs (Intel Xeon).", "r²SCAN+rVV10 single point with band energies, 2 runs (12 atoms, 36 k-points, bands at 393 k-points): 8 s each on 16 vCPUs (AMD EPYC).", "r²SCAN+rVV10 single point with band energies, 5 runs (12 atoms, 36 k-points): from 4 s (bands at 1 k-point) to 7 s (bands at 22 k-points) on 4 vCPUs (AMD EPYC), summing to 27 s.", "Together these used 39 vCPU-minutes."]}}